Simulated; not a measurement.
{"formula": "Mg4In2Ga3", "space_group": "C2/m", "property": "plasma frequency and Fermi velocity", "method": {"name": "r²SCAN", "program": "The DFT code and BoltzTraP2 26.3.1", "known_error": "In our tests on 28 metals, its plasma frequencies missed the measured ones by 13% in the median and were mostly too high, most of all in the magnets Fe and FeSn, at 1.7 and 2.6 times the measured."}, "notes": ["BoltzTraP2 interpolated the bands from 14765 irreducible k-points. The sums over the Fermi surface are at 300 K, without spin–orbit coupling. The plasma frequency is Drude's, unscreened. All electrons are taken to have one mean free path λ, which isn't calculated. Correlations that make electrons heavier are left out."], "values": {"plasma_frequency_eV": 7.55, "rms_fermi_velocity_1e5_m_per_s": 11.0, "resistivity_times_mean_free_path_1e-16_ohm_m2": 10.0, "lowest_plasma_frequency_eV": 7.24, "highest_plasma_frequency_eV": 7.72, "resistivity_times_mean_free_path_along_best_axis_1e-16_ohm_m2": 9.54, "resistivity_times_mean_free_path_along_worst_axis_1e-16_ohm_m2": 10.9}, "structure": {"cell": {"a": 9.419, "b": 4.38, "c": 9.381, "beta": 107.76}, "sites": [["Mg", "4i", 0.0151, 0, 0.3408], ["Mg", "4i", 0.337, 0, 0.1094], ["In", "4i", 0.3256, 0, 0.7728], ["Ga", "2a", 0, 0, 0], ["Ga", "4i", 0.3471, 0, 0.4448]], "relaxed_in": "r²SCAN", "starting_structure": "a calculated one from the Alexandria database"}, "ground_state": {"method": "r²SCAN", "program": "dft", "energy_above_hull_meV_per_atom": 82, "magnetic_order": "none"}, "notes_on_the_results": {"notes": ["The plasma frequency is 7.72 eV at 12° from [101], 7.67 along b and 7.24 at 12° from [10−1], with a root mean square of 7.55. On their own k-mesh, these sums have 0.37 states per eV and atom at the Fermi level.", "The resistivity times λ is 9.54 × 10⁻¹⁶ Ω m² at 4° from [101], 9.63 along b and 10.9 at 3° from [10−1], with a harmonic mean of 10.0."]}, "run_times": {"this_property": ["r²SCAN single point with band energies, 18 runs (9 atoms, 288 k-points): from 11 s (bands at 134 k-points) to 53 s (bands at 2,461 k-points) on 16 vCPUs, summing to 8.9 min.", "BoltzTraP2, band interpolation and Boltzmann transport, 4 runs (9 atoms, 7 bands): from 12 s (134 irreducible k-points) to 30 s (2,248 irreducible k-points) on 4 vCPUs (AMD EPYC), summing to 71 s.", "BoltzTraP2, band interpolation and Boltzmann transport, 2 runs (9 atoms, 7 bands): 3.9 min (6,976 irreducible k-points) and 10 min (14,765 irreducible k-points) on 32 vCPUs.", "Together these used 10 vCPU-hours."]}}